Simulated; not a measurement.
{"formula": "Ca3BN3", "space_group": "P6_3/m", "property": "lattice thermal conductivity", "of": {"temperature_K": 300}, "method": {"name": "the phonons' Boltzmann equation with three-phonon, four-phonon and isotope scattering, and wave-like tunnelling between branches, on forces from r²SCAN", "program": "The DFT code, phono3py 4.13 and FourPhonon 1.3, with our own scripts for the force constants", "known_error": "In our test of r²SCAN near 300 K on 44 crystals that are bonded in three dimensions, it lay typically 13% above single crystals' measured values and 50% above polycrystals', and one in ten was off by a factor of 2."}, "notes": ["The crystal is taken as perfectly ordered, and any mixing of its elements on one kind of site, as in a solid solution, would usually lower the conductivity, and greatly if their masses differ widely.", "The conductivity is a mean over directions, for the perfect lattice as it is at 0 K, whether or not that survives to this temperature.", "The force constants were fitted to the forces in 86 randomly displaced supercells, with Born charges found by perturbation theory with r²SCAN.", "The strongest bonds set the cubic forces' share, which says little of a loosely held atom.", "The carriers' medians are weighted by the heat that each mode carries, and that of the free path needn't be the product of the other two. These medians follow whichever modes still carry the heat, so more scattering can raise them.", "Branches are counted from the lowest at each wavevector.", "The phonons' mesh has 539 wavevectors, and a listed mode's share of the heat is that of all its equivalent wavevectors together. The modes nearest Γ also stand for the longer waves that the mesh misses, so their shares, and those of the lowest frequencies, depend on the mesh.", "Tunnelling between branches is in the conductivity, and is left out of the shares of the heat and of the medians.", "Wavevectors q are in the reciprocal axes of the conventional cell.", "The remaining notes are on the crystal's structure and ground state.", "The gap in r²SCAN is typically 20 to 30% too narrow, by our tests."], "caution": "The crystal's structure or ground state is in some doubt; see the notes after the results.", "values": {"conductivity_W_per_m_K": 8.4, "conductivity_by_axis_W_per_m_K": {"a": 7.5, "b": 7.5, "c": 10}, "isotopically_pure_conductivity_W_per_m_K": 8.6, "conductivity_in_100_nm_grains_W_per_m_K": 5.6, "conductivity_by_axis_within_one_100_nm_grain_W_per_m_K": {"a": 4.9, "b": 4.9, "c": 7.0}, "frequency_below_which_heat_is_carried_in_100_nm_grains_cm-1": {"50%": 114, "90%": 260}, "percent_of_heat_by_the_lowest_three_branches_in_100_nm_grains": 60, "lattice_thermal_diffusivity_mm2_per_s": 4.0, "isochoric_heat_capacity_MJ_per_m3_K": 2.13, "heat_carriers": {"median_free_path_nm": 28, "median_speed_km_per_s": 3.7, "median_lifetime_ps": 7.6, "percent_of_heat_capacity_that_carries_half_the_heat": 1.3}, "frequency_below_which_heat_is_carried_cm-1": {"50%": 84, "90%": 233}, "percent_of_heat_by_frequency_cm-1": {"0 to 50": 26, "50 to 100": 32, "100 to 150": 19, "150 to 200": 7, "200 to 250": 8, "250 to 300": 2, "300 to 350": 1, "over 350": 4}, "percent_of_heat_by_branch": {"1": 35, "2": 21, "3": 17, "4": 4, "5": 3, "6": 2, "7 to 42": 19}, "modes_that_carry_the_most_heat": [{"branch": 1, "at": "q = (1/7, 0, 0)", "equivalent_wavevectors": 6, "frequency_cm-1": 30, "speed_km_per_s": 3.7, "lifetime_ps": 130, "percent_of_heat": 10.0}, {"branch": 3, "at": "q = (1/7, 0, 1/11)", "equivalent_wavevectors": 12, "frequency_cm-1": 71, "speed_km_per_s": 6.7, "lifetime_ps": 12, "percent_of_heat": 4.9}, {"branch": 1, "at": "q = (0, 0, 1/11)", "equivalent_wavevectors": 2, "frequency_cm-1": 22, "speed_km_per_s": 3.7, "lifetime_ps": 190, "percent_of_heat": 3.7}, {"branch": 2, "at": "q = (0, 0, 1/11)", "equivalent_wavevectors": 2, "frequency_cm-1": 22, "speed_km_per_s": 3.7, "lifetime_ps": 190, "percent_of_heat": 3.7}, {"branch": 2, "at": "q = (1/7, 0, 0)", "equivalent_wavevectors": 6, "frequency_cm-1": 35, "speed_km_per_s": 4.2, "lifetime_ps": 28, "percent_of_heat": 2.8}, {"branch": 3, "at": "q = (1/7, 0, 0)", "equivalent_wavevectors": 6, "frequency_cm-1": 56, "speed_km_per_s": 6.5, "lifetime_ps": 10.0, "percent_of_heat": 2.4}, {"branch": 1, "at": "q = (1/7, 1/7, 0)", "equivalent_wavevectors": 6, "frequency_cm-1": 52, "speed_km_per_s": 3.8, "lifetime_ps": 42, "percent_of_heat": 2.3}, {"branch": 1, "at": "q = (1/7, 0, 1/11)", "equivalent_wavevectors": 12, "frequency_cm-1": 41, "speed_km_per_s": 3.9, "lifetime_ps": 13, "percent_of_heat": 1.8}], "heat_capacity_weighted_anharmonic_linewidth_percent_of_frequency": 1.3, "cubic_forces_at_classical_thermal_displacements_percent_of_harmonic": 14, "four_phonon_percent_of_heat_carrying_phonons_scattering": 4, "tunnelling_percent_of_conductivity": 3}, "structure": {"cell": {"a": 6.781, "c": 4.948}, "sites": [["Ca", "6h", 0.3658, 0.0769, 0.25], ["B", "2c", "1/3", "2/3", 0.25], ["N", "6h", 0.1216, 0.6915, 0.25]], "relaxed_in": "r²SCAN", "starting_structure": "a calculated one from the Alexandria database"}, "ground_state": {"method": "r²SCAN", "program": "dft", "energy_above_hull_meV_per_atom": 78, "magnetic_order": "none"}, "notes_on_the_results": {"notes": ["The conductivity would be 4% higher without four-phonon scattering, and 1% lower in the relaxation-time approximation.", "Our own correction for the longest sound waves, which phono3py's mesh samples poorly, gives 13% of the conductivity.", "The grains' walls are taken to scatter every phonon. The conductivity in grains includes 0.28 W/(m K) of tunnelling, which was calculated again with the walls' scattering added to the modes' widths. The values by axis within one grain include tunnelling.", "Tunnelling isn't calculated again for the mean values without four-phonon scattering and with one isotope of each element, but is held at 0.28 W/(m K).", "By the fitted force constants, the lowest optical mode at Γ is 167 cm⁻¹, moving the atoms mostly perpendicular to c, with 93% of its kinetic energy on Ca; and the lowest mode of the waves that double the cell, at M, is 92 cm⁻¹, moving the atoms mostly perpendicular to c, with 77% of its kinetic energy on Ca and 19% on N. A mode can be low because its atoms are heavy, so these shares needn't show which atom is held most loosely.", "A separate calculation of its harmonic spectrum, by frozen waves, found no imaginary mode at its own wavevectors.", "The remaining notes are on the crystal's structure and ground state.", "The crystal lies 78 meV per atom above another structure of this formula, a measured one (COD 1511018) in space group P4/mmm."]}, "run_times": {"this_property": ["Drawing of randomly displaced supercells: 1 s on 4 vCPUs (Intel Xeon).", "r²SCAN single point, 88 runs: from 5 s (42 atoms, 12 k-points) to 25 s (70 atoms, 2×2×2 k-mesh) on 16 vCPUs, summing to 15 min.", "r²SCAN single point, 2 runs (42 atoms, 2×2×2 k-mesh): 20 s each on 4 vCPUs (Intel Xeon).", "r²SCAN DFPT permittivity and Born charges with their ground state (14 atoms, 96 k-points, further k-points of its own for the field's response): 17 s on 16 vCPUs (AMD EPYC).", "phono3py and FourPhonon, phonon Boltzmann transport with three-phonon scattering and randomly sampled four-phonon processes, after a fit of force constants to given forces (14 atoms, 539 three-phonon q-points): 2.2 min on 16 vCPUs (Intel Xeon).", "Together these used 4.8 vCPU-hours."]}}